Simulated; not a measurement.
{"formula": "Mg3NF3", "space_group": "Pm-3m", "property": "band gap under pressure", "method": {"name": "r²SCAN, from cells of slightly less and more volume with the shape and atoms relaxed, at 0 K", "program": "dft", "known_error": "In our tests of r²SCAN on nine mostly stiff crystals without moments, the gap's dE/d ln V was on average 1.0 eV from the measured one and its dE/dP 7 meV per GPa, though a soft crystal's error per GPa can be many times that."}, "notes": ["The remaining notes are on the crystal's structure and ground state.", "The gap in r²SCAN is typically 20 to 30% too narrow, by our tests."], "structure": {"cell": {"a": 4.205}, "sites": [["Mg", "3c", 0, 0.5, 0.5], ["N", "1b", 0.5, 0.5, 0.5], ["F", "3d", 0.5, 0, 0]], "relaxed_in": "r²SCAN", "starting_structure": "a measured one from the Crystallography Open Database"}, "values": {"gap_slope_with_pressure_meV_per_GPa": 55.0, "gap_slope_with_log_volume_eV": -6.57, "least_direct_gap_slope_with_log_volume_eV": -6.57, "hydrostatic_bulk_modulus_GPa": 120}, "ground_state": {"method": "r²SCAN", "program": "dft", "energy_above_hull_meV_per_atom": 0, "band_gap_eV": 4.47, "magnetic_order": "none"}, "notes_on_the_results": {"notes": ["With 2% less and more volume (steps of 0.02 in ln V), and the shape and atoms relaxed, the pressure changes by +2.49 and −2.29 GPa, which is a bulk modulus of 120 GPa.", "The r²SCAN gap changes by +132 meV when squeezed and by −131 meV when stretched, so dE/d ln V is −6.57 eV and dE/dP is 55.0 meV per GPa.", "The gap stays direct, so the least direct gap has nearly the same slope."]}, "run_times": {"this_property": ["r²SCAN relaxation in a fixed cell, 3 runs (7 atoms, 500 k-points, 1 step): 3 to 4 s each on 4 vCPUs, summing to 10 s.", "r²SCAN single point with band energies, 3 runs (7 atoms, 128 k-points, bands at 19 k-points): 2 s each on 4 vCPUs (AMD EPYC), summing to 6 s.", "Together these used 64 vCPU-seconds."]}}